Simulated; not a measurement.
{"formula": "Sr4BiO7", "space_group": "P2_1", "property": "Bader charges", "method": {"name": "r²SCAN, with Bader's analysis of the density", "program": "our DFT code", "known_error": "In our tests on over 100 crystals, our DFT code's and VASP's mean charges of an element differed by 0.01 e in the median, and by about 0.3 e at most, in perchlorates, where our DFT code's match a calculation with all the electrons."}, "notes": ["Sites are numbered by element in the order of the structure's list, and are given only where an element's atoms differ by 0.05 e or more.", "A Bader charge is not an oxidation state: in a salt it's usually smaller, and in an alloy it also counts how the atoms share the space.", "Our own script averages the atoms' charges, and gives any maximum of the density on a bond between two like atoms of a non-metal or metalloid to those atoms.", "The values leave out spin–orbit coupling.", "The remaining notes are on the crystal's structure and ground state.", "Where the moments lie on non-metals, the gap in r²SCAN can be far narrower than a hybrid functional's.", "r²SCAN can choose the wrong magnetic order, or give one to a crystal that really has none."], "caution": "The crystal's structure or ground state is in some doubt; see the notes after the results.", "values": {"mean_charges_e": {"Sr": 1.61, "Bi": 2.51, "O": -1.28}, "charges_of_unlike_sites_e": {"O1": -1.35, "O2": -1.37, "O3": -1.33, "O4": -1.29, "O5": -0.94, "O6": -1.35, "O7": -1.31}, "mean_basin_volumes_Å3": {"Sr": 17.3, "Bi": 12.3, "O": 16.1}}, "structure": {"cell": {"a": 7.071, "b": 6.047, "c": 9.21, "beta": 99.97}, "sites": [["Sr", "2a", -0.0003, 0, 0.3805], ["Sr", "2a", 0.1154, 0.5428, 0.0794], ["Sr", "2a", 0.4023, 0.4968, 0.4404], ["Sr", "2a", 0.4898, 0.4914, 0.871], ["Bi", "2a", 0.2436, 0.003, 0.7525], ["O", "2a", 0.048, 0.4389, 0.3351], ["O", "2a", 0.166, 0.2999, 0.8628], ["O", "2a", 0.2151, 0.8383, 0.9449], ["O", "2a", 0.2645, 0.1896, 0.5664], ["O", "2a", 0.3187, 0.8845, 0.3212], ["O", "2a", 0.3231, 0.7135, 0.6492], ["O", "2a", 0.4617, 0.5513, 0.16]], "relaxed_in": "r²SCAN", "starting_structure": "a calculated one from the Alexandria database"}, "ground_state": {"method": "r²SCAN", "program": "our DFT code", "energy_above_hull_meV_per_atom": 52, "magnetic_order": "ferromagnetic", "kind_of_order_is_decided_in_this_method": false}, "notes_on_the_results": {"notes": ["The remaining notes are on the crystal's structure and ground state.", "The magnetic order is undecided, since the lowest states are too close to rank with confidence."]}, "run_times": {"this_property": ["Our DFT code, r²SCAN single point with Bader charges (24 atoms, 96 k-points, spin-polarised): 81 s on 16 vCPUs (AMD EPYC)."]}}